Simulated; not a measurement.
{"formula": "CsAgPSe3", "space_group": "P2_1/c", "property": "relaxed structure and formation energy", "method": {"name": "r²SCAN+rVV10", "program": "dft"}, "notes": ["A learned potential took the relaxation's first steps, and DFT finished it. No distortion of lower symmetry was looked for, except any that an order of spins or orbitals brings, so the crystal may be unstable against one.", "The hull is built from a list of measured and predicted phases of these elements, in the same method. Most of those were relaxed by a learned potential and then loosely by DFT, which in a few left the potential's cell as it was.", "In our tests the cohesive energies of 22 transition metals missed by 0.4 eV per atom on average, and a compound carries its elements' errors in proportion.", "A label such as Se1 counts that element's sites, in the structure's order.", "The formation energy is relative to bcc Cs, fcc Ag, black P (measured enthalpies usually start from red P or else from white P, which lies higher) and trigonal Se.", "Our list of phases has no other structure of this formula, so none was compared.", "r²SCAN+rVV10 puts Cu's and Ag's filled d levels too high, so such a compound's gap is typically 0.6 to 1.1 eV too narrow, and can close."], "values": {"formation_energy_eV_per_atom": -0.628, "energy_above_hull_meV_per_atom": 0, "cohesive_energy_eV_per_atom": 3.23, "band_gap_eV": 1.81, "gap_is_direct": false, "least_direct_gap_eV": 2.03, "density_g_per_cm3": 4.78, "volume_Å3_per_atom": 29.45, "magnetic_order": "none", "dimensions_of_bonding": 3, "is_polar": false, "nearest_neighbours_Å": {"P–Se": 2.18, "Ag–Se": 2.56, "Cs–Se": 3.64}, "neighbours": {"Cs": "10 Se at 3.64 to 4.20 Å and 2 Ag at 3.79 and 4.13 Å [2 more Se at 4.65 to 4.72 Å]", "Ag": "3 Se (1 at 2.56, 1 at 2.59 and 1 at 2.64 Å) and 1 Ag at 2.89 Å [AgSe₃, flat, with angles of 106, 120 and 133°]", "P": "3 Se (1 at 2.18, 1 at 2.19 and 1 at 2.21 Å) and 1 P at 2.31 Å", "Se1": "1 P at 2.21 Å, 1 Ag at 2.56 Å (P–Se–Ag 101°) and 3 Cs (1 at 3.64, 1 at 3.71 and 1 at 3.75 Å)", "Se2": "1 P at 2.19 Å, 1 Ag at 2.59 Å (P–Se–Ag 91°) and 3 Cs (1 at 3.74, 1 at 3.77 and 1 at 4.08 Å)", "Se3": "1 P at 2.18 Å, 1 Ag at 2.64 Å (P–Se–Ag 95°) and 4 Cs at 3.71 to 4.20 Å"}, "shortest_distances_of_other_pairs_Å": {"Cs–P": 3.92}, "lowest_mixture_of_other_formulas": [{"formula": "Ag2PSe3", "space_group": "P2_12_12_1", "share_of_atoms": 0.5, "formation_energy_eV_per_atom": -0.162, "structure_is_from": "the Materials Project"}, {"formula": "Cs4P2Se6", "space_group": "P2_1/c", "share_of_atoms": 0.5, "formation_energy_eV_per_atom": -1.017, "structure_is_from": "OQMD"}], "energy_above_that_mixture_meV_per_atom": -39}, "measured": ["Measured: band gap 2.55 eV (powder, 295 K, diffuse reflectance)."], "structure": {"cell": {"a": 6.784, "b": 12.468, "c": 10.251, "beta": 125.39}, "sites": [["Cs", "4e", 0.2425, 0.1676, 0.4877], ["Ag", "4e", 0.1801, 0.561, 0.639], ["P", "4e", 0.3468, 0.5409, 0.3834], ["Se", "4e", 0.0672, 0.0829, 0.7469], ["Se", "4e", 0.2379, 0.6808, 0.457], ["Se", "4e", 0.4926, 0.5922, 0.2514]], "relaxed_in": "r²SCAN+rVV10", "before_relaxation": {"source": "a calculated one from the Materials Project", "space_group": "P2_1/c", "cell": {"a": 6.965, "b": 12.743, "c": 10.567, "beta": 123.99}, "sites": [["Cs", "4e", 0.2365, 0.1688, 0.4847], ["Ag", "4e", 0.1822, 0.559, 0.6385], ["P", "4e", 0.3501, 0.5399, 0.3877], ["Se", "4e", 0.0729, 0.0796, 0.755], ["Se", "4e", 0.2411, 0.6778, 0.459], ["Se", "4e", 0.4927, 0.5888, 0.2565]]}}, "notes_on_the_results": {"notes": ["Through its 3 Se, Ag shares corners with 3 P. Through its 3 Se, P shares corners with 3 Ag. That count leaves out Cs.", "No moments survive from a start with parallel spins.", "The band gap is indirect, from Γ to a point near k = (0.22, 0, −0.67). The least direct gap lies at a point near k = (0.22, 0, −0.67). Here k is in the reciprocal axes of the conventional cell."], "on_the_method": {"known_error": "On compounds with a large volume per atom in our tests, it missed measured formation enthalpies by 0.06 eV per atom and volumes by 1.7% on average. Its competing phases and elements may have used any of our builds. Put on one zero, their energies agreed within 0.13 meV per atom in nine of ten, but about one magnetic run in fifty ended in another state."}}, "run_times": {"relaxation_and_ground_state": ["r²SCAN+rVV10 single point, 2 runs (24 atoms): 18 s (20 k-points, spin-polarised) and 18 s (60 k-points) on 16 vCPUs (AMD EPYC).", "r²SCAN+rVV10 relaxation (24 atoms, 20 k-points, 8 steps): 37 s on 16 vCPUs (AMD EPYC).", "r²SCAN+rVV10 single point with band energies, 3 runs (24 atoms, 20 k-points): from 13 s (bands at 10 k-points) to 35 s (bands at 64 k-points) on 16 vCPUs (AMD EPYC), summing to 72 s.", "Together these used 39 vCPU-minutes."]}}